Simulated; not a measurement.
{"formula": "K4TlNp3O12", "space_group": "Im-3m", "property": "relaxed structure and formation energy", "method": {"name": "r²SCAN+U (U = 1 eV on Np)", "program": "dft", "known_error": "On 18 oxides and halides of Np and Pu in our tests, each left out of the fit of its elements' energies, it missed measured formation enthalpies by 0.04 eV per atom on average, but, partly against estimated enthalpies, it put some halides 0.05 to 0.27 too low."}, "notes": ["A learned potential took the relaxation's first steps, and DFT finished it. No distortion of lower symmetry was looked for, except any that an order of spins or orbitals brings, so the crystal may be unstable against one.", "The hull is built from a list of measured and predicted phases of these elements, in the same method. Most of those were relaxed by a learned potential and then loosely by DFT, which in a few left the potential's cell as it was.", "The energies of the metals with a U, and of O₂, F₂ and Cl₂, each have a shift that is fitted to measured formation enthalpies.", "A label such as O1 counts that element's sites, in the structure's order.", "The formation energy is relative to bcc K, hcp Tl, Np's fitted energy and O₂'s fitted energy.", "Our list of phases has no other structure of this formula, so none was compared.", "The moments on neptunium are the spins alone, without the orbital moment, which opposes the spin and is usually as large or larger. The real moments on neptunium, and their order, may be quite different, or they may vanish.", "Neptunium has no stable isotope, so this crystal is radioactive.", "The formation energy isn't corrected for spin–orbit coupling.", "r²SCAN+U can choose the wrong magnetic order, or give one to a crystal that really has none."], "caution": "Some of these results are doubtful; see the notes after them.", "structure": {"cell": {"a": 8.6}, "sites": [["K", "8c", 0.25, 0.25, 0.25], ["Tl", "2a", 0, 0, 0], ["Np", "6b", 0, 0.5, 0.5], ["O", "12d", 0.25, 0, 0.5], ["O", "12e", 0.276, 0, 0]], "relaxed_in": "r²SCAN+U (U = 1 eV on Np)", "before_relaxation": {"source": "a calculated one from the Alexandria database", "space_group": "Im-3m", "cell": {"a": 8.829}, "sites": [["K", "8c", 0.25, 0.25, 0.25], ["Tl", "2a", 0, 0, 0], ["Np", "6b", 0, 0.5, 0.5], ["O", "12d", 0.25, 0, 0.5], ["O", "12e", 0.2883, 0, 0]]}}, "values": {"formation_energy_eV_per_atom": -2.544, "energy_above_hull_meV_per_atom": 23, "band_gap_eV": 0.0, "states_at_fermi_level_per_eV_per_atom": 0.02, "unenhanced_sommerfeld_coefficient_mJ_per_K2_per_mol_of_atoms": 0.06, "density_g_per_cm3": 6.6, "volume_Å3_per_atom": 15.9, "magnetic_order": "antiferromagnetic", "kind_of_order_is_decided_in_this_method": true, "net_moment_μB_per_formula_unit": 0.0, "band_gap_with_spin_orbit_eV": 0.0, "states_at_fermi_level_with_spin_orbit_per_eV_per_atom": null, "dimensions_of_bonding": 3, "is_polar": false, "nearest_neighbours_Å": {"Np–O": 1.93, "Tl–O": 2.37, "K–O": 3.04}, "neighbours": {"K": "12 O (6 at 3.04 and 6 at 3.05 Å) [KO₁₂ cuboctahedron]", "Tl": "6 O at 2.37 Å [TlO₆ octahedron]", "Np": "6 O (2 at 1.93 and 4 at 2.15 Å) [NpO₆ octahedron, uneven bonds]", "O1": "2 Np at 2.15 Å (180° apart) and 4 K at 3.04 Å", "O2": "1 Np at 1.93 Å, 1 Tl at 2.37 Å and 4 K at 3.05 Å"}, "shortest_distances_of_other_pairs_Å": {"K–Tl": 3.72, "K–Np": 3.72}, "lowest_mixture_of_other_formulas": [{"formula": "K2Np2O7", "space_group": "Imma", "share_of_atoms": 0.481, "formation_energy_eV_per_atom": -2.816, "structure_is_from": "Alexandria"}, {"formula": "K2NpO4", "space_group": "I4/mmm", "share_of_atoms": 0.394, "formation_energy_eV_per_atom": -2.67, "structure_is_from": "the Materials Project"}, {"formula": "Tl2O3", "space_group": "Ia-3", "share_of_atoms": 0.062, "formation_energy_eV_per_atom": -0.872, "structure_is_from": "the Materials Project"}, {"formula": "Tl4NpO5", "space_group": "I4/m", "share_of_atoms": 0.062, "formation_energy_eV_per_atom": -1.7, "structure_is_from": "Alexandria"}], "energy_above_that_mixture_meV_per_atom": 23}, "notes_on_the_results": {"notes": ["The values with spin–orbit coupling rest on a further run, with no atom moved and the spins started along c. All the others leave it out. The states vary steeply with energy near the Fermi level, so their average can be far from the density at that level itself.", "The states at the Fermi level are averaged over about 0.1 eV. Its bands overlap so little that this average may be what gives it most of them, so they and the Sommerfeld coefficient are only rough.", "Through its 6 O, Tl shares corners with 6 Np. Through its 6 O, Np shares corners with 2 Tl and 4 Np (Np–O–Np 180°). That count leaves out K.", "Occupations of the f shells' natural orbitals, out of 1 for each spin, with U = 1 eV on Np: Np, majority 1.00, 0.56, 0.30 × 2, 0.15 × 2, 0.10 and minority 0.33, 0.21 × 2, 0.14 × 2, 0.10, 0.00. These 5f orbitals are found without spin–orbit coupling, which would mix them, so the real states are combinations of them.", "The electrons with a U may settle in several states, and this is the lowest that a search found in this cell.", "It has no gap, as the valence and conduction bands overlap, by at least 0.04 eV.", "With spin–orbit coupling it has no gap, as the valence and conduction bands touch. Without it there is none, as they overlap by at least 0.04 eV.", "The crystal comes out as a metal with its U, which suits insulators: a U favours moments, and an order of charges or orbitals that would open a gap can be missed."]}, "run_times": {"relaxation_and_ground_state": ["The learned potential PET-OMat, first guess at the structure, which DFT may not use (20 atoms): 4 s on 4 vCPUs (AMD EPYC).", "r²SCAN+U single point, 7 runs: from 27 s (20 atoms, 4×4×4 k-mesh, light settings) to 1.8 min (40 atoms, 3×3×3 k-mesh, spin-polarised, light settings) on 4 vCPUs (Intel Xeon), summing to 6.8 min.", "r²SCAN+U single point, 6 runs (spin-polarised): from 24 s (40 atoms, 32 k-points, light settings) to 1.9 min (40 atoms, 128 k-points) on 16 vCPUs, summing to 4.6 min.", "r²SCAN+U search for the lowest filling of the orbitals, 2 runs (spin-polarised, light settings): 42 s (40 atoms, 4 k-points) and 2.3 min (20 atoms, 2×2×2 k-mesh) on 4 vCPUs (Intel Xeon).", "r²SCAN+U relaxation, 2 runs (20 atoms, spin-polarised): 54 s (5×5×5 k-mesh, 4 steps) and 66 s (4×4×4 k-mesh, 6 steps) on 16 vCPUs (Intel Xeon).", "r²SCAN+U single point with band energies, 3 runs (40 atoms, 128 k-points, spin-polarised): from 95 s (bands at 11 k-points) to 2.8 min (bands at 68 k-points) on 16 vCPUs (Intel Xeon), summing to 6.5 min.", "r²SCAN+U single point with density of states (40 atoms, 32 k-points, 256-point k-mesh for the density of states, spin-polarised): 51 s on 16 vCPUs (Intel Xeon).", "r²SCAN+U+SOC single point with density of states (40 atoms, 32 k-points, 256-point k-mesh for the density of states): 16 min on 32 vCPUs (Intel Xeon).", "r²SCAN+U+SOC single point with band energies (40 atoms, 32 k-points, bands at 10 k-points): 16 min on 16 vCPUs (Intel Xeon).", "Together these used 17 vCPU-hours."]}}